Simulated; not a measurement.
{"formula": "C15H13N3O2S", "space_group": "P-1", "property": "spin–orbit splittings at the band edges", "method": {"name": "r²SCAN with spin–orbit coupling", "program": "dft", "known_error": "In our tests on 11 semiconductors with no atom heavier than tellurium, r²SCAN's split-off energies were typically 5% under the measured ones (in Carrier and Wei, arXiv:cond-mat/0403409), while its gaps are usually too narrow, and its spin splittings have had only one test against measurement (Sakano et al., arXiv:1205.3005)."}, "notes": ["The bands, and so the gap, were made self-consistent with spin–orbit coupling, with no atom moved.", "The crystal has an inversion, which with time reversal keeps every level twofold, so no band's spins are split.", "Coordinates of k are in the reciprocal axes of the conventional cell."], "caution": "The crystal's structure or ground state is in some doubt; see the notes after the results.", "values": {"r²SCAN_gap_without_the_coupling_eV": 1.72, "r²SCAN_gap_with_the_coupling_eV": 1.72, "valence_top_at": "zone-boundary point k = (0, 0, 0.5)", "conduction_bottom_at": "zone-boundary point k = (0, 0, 0.5)", "valence_spin_splitting_meV": 0, "valence_spin_splitting_coefficient_α_eV_Å": 0, "conduction_spin_splitting_meV": 0, "conduction_spin_splitting_coefficient_α_eV_Å": 0}, "structure": {"cell": {"a": 6.866, "b": 9.023, "c": 12.09, "alpha": 93.96, "beta": 105.02, "gamma": 110.82}, "sites": [["C", "2i", 0.0146, 0.3143, 0.0451], ["C", "2i", 0.0878, 0.1365, 0.8771], ["C", "2i", 0.1241, 0.9036, 0.1174], ["C", "2i", 0.1595, 0.8151, 0.0314], ["C", "2i", 0.2264, 0.3531, 0.0389], ["C", "2i", 0.2191, 0.3908, 0.6152], ["C", "2i", 0.2492, 0.4836, 0.4527], ["C", "2i", 0.2645, 0.2634, 0.9551], ["C", "2i", 0.2609, 0.5039, 0.341], ["C", "2i", 0.2666, 0.5561, 0.641], ["C", "2i", 0.2842, 0.6158, 0.5377], ["C", "2i", 0.3022, 0.6568, 0.315], ["C", "2i", 0.2961, 0.647, 0.7547], ["C", "2i", 0.324, 0.7695, 0.5081], ["C", "2i", 0.3322, 0.7882, 0.3971], ["H", "2i", 0.0142, 0.615, 0.8896], ["H", "2i", 0.1719, 0.2363, 0.4598], ["H", "2i", 0.2386, 0.4028, 0.2786], ["H", "2i", 0.259, 1.0026, 0.179], ["H", "2i", 0.2667, 0.566, 0.8169], ["H", "2i", 0.1855, 0.7104, 0.7459], ["H", "2i", 0.3127, 0.6779, 0.229], ["H", "2i", 0.3236, 0.8482, 0.0252], ["H", "2i", 0.3622, 0.4525, 0.1002], ["H", "2i", 0.343, 0.8694, 0.5709], ["H", "2i", 0.359, 0.9045, 0.3711], ["H", "2i", 0.4283, 0.2906, 0.9497], ["H", "2i", 0.4619, 0.7394, 0.7898], ["O", "2i", 0.0577, 0.1138, 0.2889], ["O", "2i", 0.3437, 0.0214, 0.8055], ["N", "2i", 0.1492, 0.1451, 0.6572], ["N", "2i", 0.1932, 0.2925, 0.6933], ["N", "2i", 0.2086, 0.3485, 0.5014], ["S", "2i", 0.1332, 0.0326, 0.764]], "relaxed_in": "r²SCAN+rVV10", "starting_structure": "a measured one from the Crystallography Open Database"}, "ground_state": {"method": "r²SCAN+rVV10", "program": "dft", "energy_above_hull_meV_per_atom": 269, "magnetic_order": "none"}, "notes_on_the_results": {"notes": ["Without the coupling, neither edge is a threefold level that lies clear of the other bands, so no split-off energy is given.", "The remaining notes are on the crystal's structure and ground state.", "Its volume ends 7% smaller than in the measured structure from which it began. The calculation leaves out thermal and zero-point expansion.", "In our tests on crystals of molecules, so narrow a gap in r²SCAN+rVV10 was typically 25 to 40% narrower than HSE06's, which may itself be too narrow."]}, "run_times": {"this_property": ["r²SCAN single point, 2 runs (68 atoms): 6 s (18 k-points) and 16 s (72 k-points) on 16 vCPUs (AMD EPYC).", "r²SCAN single point with band energies, 2 runs (68 atoms, 18 k-points): 19 s (bands at 24 k-points) and 37 s (bands at 95 k-points) on 16 vCPUs (AMD EPYC).", "r²SCAN+SOC single point with band energies (68 atoms, 18 k-points, with a search for the band edges over many further k-points): 33 s on 16 vCPUs (AMD EPYC).", "Together these used 30 vCPU-minutes."]}}